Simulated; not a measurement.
{"conductor": "Nb (bcc)", "boundary": "Σ3 (22-1)/(001)[1-10] asymmetric tilt boundary", "disorientation_deg": 60.0, "series": ["The resistance of grain boundaries in Nb (bcc): the misorientation of the (111) twin, on other planes through [1-10]", "The resistance of the Σ3 (22-1)/(001)[1-10] asymmetric tilt boundary in cubic conductors"], "method": "Landauer transmission at zero bias between two semi-infinite perfect crystals, from plane-wave PAW DFT in our DFT code, in r²SCAN, PBEsol and LAK (the meta-GGA of Lebeda, Aschebrock and Kümmel), all on one structure. The junction's potential comes from a slab of 93 atoms, with about 15 Å or more of each crystal, k-points that span 38 Å or more, a Gaussian smearing of 0.1 eV and no search for lower electronic states. Each crystal's potential comes from a bulk run of its own. The plane waves fade out smoothly around 330 eV in r²SCAN, 300 eV in PBEsol and 570 eV in LAK. The conductance per area, G, is averaged over the electrons' energies at 300 K, with the atoms at rest, and is summed over 264 inequivalent k-points in r²SCAN, which the program refined. With G₁ and G₂ the perfect crystals' ballistic conductances, the specific resistance is 1/G − (1/G₁ + 1/G₂)/2, a formula that takes the arriving electrons' directions to be randomised. 1 fΩ m² is 10⁻¹⁵ Ω m². In r²SCAN, PBEsol and LAK we left out the program's second self-consistent run, at 300 K and on refined k-points.", "structure_found_by": "The clean boundary is flat, ordered and at 0 K. 3,019 trials on interatomic potentials, ranked by the learned potential PET-MAD, proposed its forms. r²SCAN relaxed the best in a periodic bicrystal, whose boundaries are about 14 Å apart, and this is the lowest that ended soundly, or the simplest that ties with it. It was then set between two perfect crystals at r²SCAN's lattice, which were held at the offset of that bicrystal's grains, and r²SCAN relaxed the 22 Å between them again, in a slab with about 7 Å or more of each.", "tests": "On 15 ordered grain boundaries in 11 conductors, 25 Å of each crystal in the slab changed the resistance by at most 0.5%. Relaxing a region about 10 Å thicker around each of those boundaries changed its resistance by at most 2%. As a second code, SIESTA with TBtrans repeated 200 of our smaller ordered boundaries in PBEsol, on the same structures and by the same formula. Of those, 95 had a guest, and 183 were drawn at random. It gave no result on 2 more. Our DFT code's whole resistance differed from SIESTA's by a median 1.3%, and by at most 20%.", "lab_check": "This method missed its lab check. As a share of what measured polycrystals show for each boundary crossed, which is itself uncertain by up to twofold, the median resistance of clean coincidence boundaries was about 90% in Al, 20% in Cu and 20% in Ni. Against less certain measurements it was about 50% in Au and 80% in Mo. Aluminium's coherent twin resisted 9 times as much as in its one measurement, in each of two programs. Earlier studies by this method missed too, as real boundaries in bulk metals resisted more than the calculated ones.", "doubts": ["Some of these results are doubtful; see the notes after them."], "results": {"r²SCAN": {"specific_resistance_fOhm_m2": 0.515, "conductance_per_fOhm_m2": 0.96, "perfect_crystal's_ballistic_conductance_per_fOhm_m2": {"lower grain": 1.87, "upper grain": 1.93}, "percent_of_channels_reflected": {"lower grain": 48.7, "upper grain": 50.2}, "percent_that_must_reflect_for_want_of_a_channel_at_the_same_wavevector_of_this_cell": {"lower grain": 12.0, "upper grain": 14.0}, "program's_estimate_of_the_k_sum's_error_in_the_conductance_percent": 0.6}, "PBEsol": {"specific_resistance_fOhm_m2": 0.504, "conductance_per_fOhm_m2": 0.9754, "perfect_crystal's_ballistic_conductance_per_fOhm_m2": {"lower grain": 1.89, "upper grain": 1.94}, "percent_of_channels_reflected": {"lower grain": 48.5, "upper grain": 49.8}, "percent_that_must_reflect_for_want_of_a_channel_at_the_same_wavevector_of_this_cell": {"lower grain": 12.0, "upper grain": 14.0}, "program's_estimate_of_the_k_sum's_error_in_the_conductance_percent": 0.5}, "LAK": {"specific_resistance_fOhm_m2": 0.53, "conductance_per_fOhm_m2": 0.9402, "perfect_crystal's_ballistic_conductance_per_fOhm_m2": {"lower grain": 1.85, "upper grain": 1.9}, "percent_of_channels_reflected": {"lower grain": 49.1, "upper grain": 50.6}, "percent_that_must_reflect_for_want_of_a_channel_at_the_same_wavevector_of_this_cell": {"lower grain": 12.0, "upper grain": 14.0}, "program's_estimate_of_the_k_sum's_error_in_the_conductance_percent": 0.5}}, "range_across_methods_as_percent_of_their_mean": 5.1, "resistivity_that_one_such_boundary_across_a_line_every_10_nm_would_add_uOhm_cm": {"r²SCAN": 5.15, "PBEsol": 5.04, "LAK": 5.3}, "copper_calculated_likewise": {"boundary": "Σ5 (210)[001] symmetric tilt boundary", "specific_resistance_fOhm_m2": {"r²SCAN": 0.142, "PBEsol": 0.14, "LAK": 0.146}, "this_boundary's_over_that": {"r²SCAN": 3.6, "PBEsol": 3.6, "LAK": 3.6}}, "the_boundary": {"about": "In r²SCAN, for the clean boundary in the periodic bicrystal. A bond joins atoms within 3.99 Å. An atom is disturbed if its neighbours lie, as a root mean square, over a tenth of the shortest bond from their places in either grain.", "lattice_constants_A": [3.303, 3.303, 3.303], "energy_J_m2": 0.744, "excess_volume_A3_per_A2": 0.09, "repeat's_area_A2": 32.7, "the_boundary's_plane_is": "no mirror or glide plane", "disturbed_atoms_per_nm2": 21.4, "net_bonds_missing_per_nm2": 0.0, "shortest_distances_A": {"bicrystal": {"Nb–Nb": 2.51}, "bulk": {"Nb–Nb": 2.86}}}, "its_electrons": {"method": "r²SCAN", "percent_reflected_at_0.15_eV_below_the_Fermi_level_at_it_and_0.15_eV_above": [51, 49, 49], "least_and_most_Bader_charge_e": {"between_the_crystals": {"Nb": [-0.25, 0.11]}, "in_the_lower_crystal": {"Nb": 0.0}}}, "structure": {"repeat_in_the_plane_A": [[4.6718, 0.0, 0.0], [-2.3359, 7.0076, 0.0]], "lower_crystal": {"fills_the_heights_below_A": 4.569, "vectors_A": [[-4.6718, 0.0, 0.0], [2.3359, -7.0076, 0.0], [-2.3359, 1.5572, 0.5506]], "atoms_A": [["Nb", 2.336, 0.0, 7.597]]}, "atoms_between_A": [["Nb", 0.0, 6.229, 4.834], ["Nb", 0.0, 0.781, 5.386], ["Nb", 2.336, 2.343, 5.945], ["Nb", 0.0, 3.905, 6.516], ["Nb", 2.336, 5.468, 7.054], ["Nb", 2.336, 0.026, 7.582], ["Nb", 0.0, 1.564, 8.163], ["Nb", 2.336, 3.132, 8.698], ["Nb", 0.0, 4.714, 9.25], ["Nb", 2.336, 6.262, 9.793], ["Nb", 2.336, 0.817, 10.356], ["Nb", 0.0, 2.394, 10.917], ["Nb", 2.336, 3.908, 11.404], ["Nb", 0.0, 5.497, 12.015], ["Nb", 0.0, 0.187, 12.496], ["Nb", 2.336, 1.552, 13.266], ["Nb", 0.0, 3.186, 13.714], ["Nb", 2.336, 5.076, 13.928], ["Nb", 0.0, 5.771, 15.293], ["Nb", 0.0, 0.986, 15.365], ["Nb", 2.336, 3.21, 15.613], ["Nb", 2.336, 5.762, 17.003], ["Nb", 2.336, 1.008, 17.058], ["Nb", 0.0, 3.39, 17.083], ["Nb", 0.0, 5.737, 18.685], ["Nb", 0.0, 1.068, 18.684], ["Nb", 2.336, 3.414, 18.712], ["Nb", 2.336, 5.764, 20.336], ["Nb", 0.0, 3.393, 20.369], ["Nb", 2.336, 1.062, 20.371], ["Nb", 2.336, 3.408, 21.992], ["Nb", 0.0, 5.742, 21.998], ["Nb", 0.0, 1.051, 22.014], ["Nb", 2.336, 1.058, 23.663], ["Nb", 2.336, 5.723, 23.667], ["Nb", 0.0, 3.395, 23.656], ["Nb", 2.336, 3.385, 25.314], ["Nb", 0.0, 1.047, 25.322], ["Nb", 0.0, 5.722, 25.316]], "upper_crystal": {"fills_the_heights_above_A": 26.13, "vectors_A": [[-2.3359, -2.3359, 0.0], [2.3359, -2.3359, 0.0], [0.0, 2.3359, 1.6517]], "atoms_A": [["Nb", 2.336, -1.293, 22.001]]}}, "notes_on_the_results": {"doubts": ["In the transmission's longer slab r²SCAN leaves a force of 0.11 eV/Å on a relaxed atom."]}, "run_times": ["r²SCAN relaxation between two leads, in our DFT code (64 atoms): 147 s on 32 vCPUs (AMD EPYC 9755).", "r²SCAN transmission in our DFT code (93 atoms): 46 s on one H100.", "PBEsol transmission in our DFT code (93 atoms): 58 s on one H100.", "LAK transmission in our DFT code (93 atoms): 57 s on one H100."]}